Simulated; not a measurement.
{"formula": "Zn4SeS3", "space_group": "R3m", "property": "a calculation that gave no result", "of": {"calculation": "a switching path"}, "method": {"name": "a switching path, for the crystal as relaxed in r²SCAN", "program": "The DFT code for the ground state"}, "notes": ["The remaining notes are on the crystal's structure and ground state.", "The gap in r²SCAN is typically 20 to 30% too narrow, by our tests."], "structure": {"cell": {"a": 3.859, "c": 37.837}, "sites": [["Zn", "3a", 0, 0, 0], ["Zn", "3a", 0, 0, 0.2445], ["Zn", "3a", 0, 0, 0.4963], ["Zn", "3a", 0, 0, 0.748], ["Se", "3a", 0, 0, 0.3092], ["S", "3a", 0, 0, 0.0615], ["S", "3a", 0, 0, 0.558], ["S", "3a", 0, 0, 0.8097]], "relaxed_in": "r²SCAN", "starting_structure": "a calculated one from the Alexandria database"}, "ground_state": {"method": "r²SCAN", "program": "dft", "energy_above_hull_meV_per_atom": 10, "magnetic_order": "none"}, "notes_on_the_results": {"notes": ["The polarisation would be the change from a reference, a non-polar structure halfway to the reversed crystal, and each one that DFT was given couldn't be relaxed, or changed too far as it relaxed. The search found only far references, which take a large shear, or a shift of over 1.2 Å for some atom or 0.56 Å as a root mean square. A real crystal may well not switch by so long a route. Of four far references that were found, DFT was given only the nearest two."]}, "run_times": {"this_calculation": ["The learned potential PET-OMat, screening of polarisation-switching paths (8 atoms, 4 paths): 28 s on 4 vCPUs (AMD EPYC).", "r²SCAN relaxation, 2 runs (8 atoms, 16 steps): 29 s (72 k-points) and 31 s (64 k-points) on 4 vCPUs (AMD EPYC).", "r²SCAN relaxation, 3 runs (8 atoms): from 12 s (288 k-points, 5 steps) to 17 s (726 k-points, 4 steps) on 16 vCPUs (AMD EPYC), summing to 43 s.", "r²SCAN single point (8 atoms, 648 k-points): 8 s on 16 vCPUs (AMD EPYC).", "Together these used 19 vCPU-minutes."]}}